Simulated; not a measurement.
{"material": "amorphous Hf₇₈Y₂₂ oxynitride with 47% N", "nominal_atomic_percent": {"Hf": 30.83, "N": 28.43, "O": 32.05, "Y": 8.69}, "how_its_cells_were_made": "The learned potential PET-MAD-S 1.6 cooled 6 melts of about 101 atoms (starting temperature 4500 K) at 98 to 300 K/ps, with its pressure corrected to DFT's, to 45% of their starting temperature, and then to 300 K in a few ps. VASP, in r²SCAN+rVV10 without spin, then relaxed each glass's atoms and volume at 0 K. Springs kept the hot anions from pairing. So fast a quench leaves more disorder than a real glass has, and the composition may really crystallise or unmix.", "cell": "Number 4 of 6. One cell's values scatter about the glass's.", "atoms_in_the_cell": {"Hf": 32, "N": 29, "O": 34, "Y": 9}, "structure": {"method": "A learned potential's quench, last relaxed in r²SCAN+rVV10 by our DFT code.", "cubic_cell_side_angstrom": 11.301, "positions_angstrom": {"Hf": [[3.39, 5.76, 4.75], [5.34, 8.43, 9.05], [5.1, 3.37, 1.96], [1.24, 10.96, 6.92], [8.26, 8.95, 8.27], [4.02, 0.65, 8.68], [9.7, 2.05, 11.0], [9.38, 7.53, 2.64], [0.19, 4.97, 3.81], [9.84, 9.94, 4.93], [1.51, 10.33, 10.11], [11.01, 4.58, 8.41], [1.32, 1.95, 9.1], [1.33, 2.06, 1.79], [7.1, 8.22, 5.39], [9.06, 4.45, 5.81], [6.12, 6.12, 3.32], [2.25, 8.03, 7.54], [2.65, 3.37, 6.62], [5.56, 5.96, 7.19], [2.54, 5.28, 1.57], [6.38, 0.0, 6.87], [10.82, 5.23, 0.7], [5.83, 2.87, 5.77], [1.05, 7.96, 4.46], [10.58, 1.82, 4.66], [11.24, 7.44, 10.11], [5.76, 5.54, 11.17], [4.04, 9.05, 4.36], [3.08, 0.85, 4.14], [6.47, 8.52, 0.98], [10.55, 7.35, 6.88]], "N": [[4.0, 7.07, 8.21], [2.88, 7.66, 5.5], [6.66, 7.81, 7.56], [6.53, 3.8, 0.61], [9.75, 3.54, 4.01], [3.95, 4.67, 0.14], [8.02, 10.94, 8.01], [1.69, 6.37, 3.19], [5.25, 10.39, 8.55], [0.96, 3.99, 1.81], [10.19, 3.03, 6.62], [6.94, 1.24, 5.3], [5.4, 1.83, 7.56], [1.82, 3.93, 8.43], [1.11, 1.48, 3.71], [10.76, 2.73, 9.44], [0.85, 6.56, 8.08], [1.5, 6.32, 0.18], [2.35, 1.42, 7.29], [10.76, 8.97, 3.28], [0.53, 8.97, 6.26], [10.83, 6.42, 5.03], [0.26, 0.12, 8.7], [5.42, 6.82, 5.15], [4.27, 5.18, 2.93], [4.24, 4.59, 6.37], [10.42, 5.54, 10.06], [2.59, 0.9, 10.3], [8.96, 8.62, 6.29]], "O": [[6.21, 1.72, 2.37], [10.65, 0.22, 6.03], [1.75, 8.34, 9.68], [8.39, 8.91, 1.51], [4.36, 10.94, 3.18], [9.52, 0.48, 3.56], [2.37, 9.05, 3.23], [8.58, 0.54, 0.55], [7.09, 4.35, 6.49], [5.15, 7.59, 10.97], [7.95, 6.86, 4.04], [9.96, 5.61, 2.5], [2.59, 10.07, 8.17], [11.22, 1.09, 0.76], [8.14, 1.9, 9.61], [6.55, 4.09, 3.57], [10.02, 8.3, 8.81], [2.7, 9.92, 0.49], [5.27, 1.25, 10.34], [6.02, 10.45, 0.88], [7.21, 8.95, 10.12], [9.52, 5.63, 7.36], [8.04, 9.6, 4.1], [0.03, 9.57, 0.01], [6.89, 6.51, 1.42], [2.91, 10.64, 5.4], [9.51, 3.56, 0.84], [4.0, 2.34, 4.95], [1.73, 4.33, 5.13], [3.36, 1.95, 2.01], [10.48, 7.31, 0.82], [5.96, 5.16, 9.18], [5.51, 8.35, 2.86], [5.76, 9.86, 5.41]], "Y": [[7.07, 11.22, 10.31], [1.44, 8.37, 1.39], [4.12, 0.2, 0.79], [2.75, 5.65, 9.62], [6.6, 11.19, 3.47], [6.31, 2.98, 9.47], [10.0, 10.58, 1.56], [8.1, 3.02, 2.44], [9.67, 1.25, 7.91]]}}, "density": {"method": "The volume that VASP's r²SCAN+rVV10 gave after the learned potential's quench.", "known_error": "It was 4% from the measured density (root mean square) in 45 oxide glasses and dense films.", "g_per_cm3": 8.59}, "thermal_conductivity": {"method": "Calculated by the harmonic theory of Allen and Feldman, in r²SCAN+rVV10 without spin, by our plane-wave PAW DFT code. That relaxed the cell's atoms again at its volume, to 0.003 eV/Å, and found its force constants by perturbation theory, at 500 eV and Γ. They were interpolated to 4×4×4 wavevectors, with the long-ranged forces of the Born charges. A mode's diffusivity sums its couplings to the others by the heat flux, and we gave that sum's delta function a Gaussian's standard deviation of 1 meV, which is four spacings of the lower half of the modes. The modes have Bose–Einstein statistics, and the structure is frozen at every temperature. Anharmonicity, the long free paths of sound waves, any electrons' heat and a film's interfaces are left out.", "known_error": "It usually reads low, and it failed its check on films. For about 55 bulk oxide glasses at room temperature, it gave a median 0.8 of the measured value, and 0.65 to 1.1 for eight in ten. About a quarter of those were measured as diffusivities, which we multiplied by our own heat capacities. For 19 oxide and nitride films the median was 0.8 too, but that range was 0.5 to 1.6, and it predicted the changes between one laboratory's films no better than assuming none. In–Zn and In–Ga–Zn oxides read 0.45 to 0.75, and no oxide of Hf or Zr could be checked. Other temperatures are nearly unchecked, and the cold values can be much lower still, as Si₃N₄'s was at 100 K.", "at_300_k_w_per_m_k": 0.753, "along_x_y_and_z_at_300_k_w_per_m_k": [0.713, 0.813, 0.734], "by_temperature_w_per_m_k": {"100 K": 0.386, "150 K": 0.521, "200 K": 0.624, "250 K": 0.699, "300 K": 0.753, "400 K": 0.822, "500 K": 0.86, "600 K": 0.882}}, "dielectric_response": {"method": "Perturbation theory in r²SCAN+rVV10 by our DFT code, on a shifted 2×2×2 mesh, with the ions' part from the harmonic modes at Γ. One soft mode can dominate that part in a cell.", "known_error": "These weren't themselves checked against measurements. In 356 oxide cells both constants were a median 2% above those of a method in VASP, whose static constant erred by about 25% against measured oxides. That one was 1.6 to 1.8 times too high for five of nine films with much La or Zr, and only 0.4 to 0.6 of the four highest measured constants, those of Nb₂O₅, SrTa₂O₆, LaLuO₃ and a bismuth borate.", "electronic_dielectric_constant": 5.45, "static_dielectric_constant": 22.4, "mean_born_charges_e": {"Hf": 4.57, "N": -3.17, "O": -2.64, "Y": 3.93}}, "notes_on_the_results": {"remarks": ["1 of the 6 melts showed Bragg peaks at first, and ended amorphous only when cooled again, faster."]}, "run_times": ["r²SCAN+rVV10 relaxation, perturbation theory with a field and Allen–Feldman sums in our DFT code (104 atoms): 1,066 s on 16 vCPUs (AMD EPYC)."]}